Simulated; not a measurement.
{"formula": "CaCu4Al8", "space_group": "I4/mmm", "property": "pair of antisites", "of": {"defect": "Al and Cu on each other's sites", "charge": 0}, "method": {"name": "r²SCAN supercell, relaxed in a fixed cell", "program": "dft", "known_error": "It wasn't checked against measurement; in our tests larger cells changed it by up to 0.52 eV, and may change it by more where the two atoms aren't neighbours or leave their sites."}, "notes": ["Two nearby atoms of unlike elements, from among Al, Ca and Cu, were exchanged in a supercell of 52 atoms that repeats every 10.1 Å, and all atoms were relaxed in the fixed cell.", "An element's sites are numbered in the order in which the structure lists them."], "structure": {"cell": {"a": 8.775, "c": 5.097}, "sites": [["Ca", "2a", 0, 0, 0], ["Cu", "8f", 0.25, 0.25, 0.25], ["Al", "8i", 0.3482, 0, 0], ["Al", "8j", 0.2794, 0.5, 0]], "relaxed_in": "r²SCAN", "starting_structure": "a calculated one from the Materials Project"}, "values": {"energy_to_exchange_two_nearby_atoms_eV": 0.47}, "ground_state": {"method": "r²SCAN", "program": "dft", "energy_above_hull_meV_per_atom": 0, "magnetic_order": "none"}, "notes_on_the_results": {"notes": ["The cheapest pair is Al2–Cu (2.55 Å), whose exchange takes 0.47 eV.", "The mean distance to the atoms that were nearest to each site goes from 2.68 to 2.64 Å with Cu on Al2's site (7 Al and 3 Cu, which end at 2.48 to 2.75 Å) and from 2.60 to 2.63 Å with Al on Cu's site (3 Cu and 7 Al, which end at 2.48 to 2.76 Å).", "A learned potential (PET-OMat) gave DFT its first guesses, and found no other low minimum by pushing the atoms around this pair, leaving aside any in which it goes back. Also relaxed: Al1–Cu (2.68 Å), 0.31 eV higher. That comparison is only on the relaxation's coarser k-points. Further pairs were relaxed only with that potential, which puts Al1–Ca (3.06 Å), Al2–Ca (3.20 Å) and Ca–Cu (3.35 Å) higher, though it can misrank them."]}, "run_times": {"this_property": ["The learned potential PET-OMat, relaxations of a supercell with an antisite pair (52 atoms, 5 defect positions): 35 s on 16 vCPUs (Intel Xeon).", "r²SCAN relaxation in a fixed cell, 3 runs (52 atoms, 3×3×3 k-mesh, 4 steps): 40 to 65 s each on 16 vCPUs (Intel Xeon), summing to 2.7 min.", "r²SCAN single point, 5 runs (52 atoms): from 67 s (3×3×3 k-mesh, spin-polarised) to 2.8 min (192 k-points) on 16 vCPUs (Intel Xeon), summing to 9.4 min.", "r²SCAN single point, 2 runs (13 atoms): 9 s (108 k-points) and 35 s (768 k-points) on 4 vCPUs (Intel Xeon).", "Together these used 3.4 vCPU-hours.", "Its runs, timed or not, include those on the perfect crystal."]}}